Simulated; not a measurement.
{"formula": "Sr2Zn2O2SeS", "space_group": "P3m1", "property": "point defect", "of": {"defect": "Li on Zn's site", "site": ["Zn", "1c", "2/3", "1/3", 0.2643]}, "method": {"name": "HSE06 supercell at one k-point, with the atoms held where r²SCAN left them after a search in PBEsol, and corrected for its size", "program": "VASP 6.6.1, with our DFT code for the band gap and the permittivities, and pydefect 0.10.1 for the correction", "known_error": "Only two deep acceptors' levels were checked, which were 0.06 and 0.13 eV deeper than measured; it binds localised holes less deeply than our study in r²SCAN, by up to 2 eV in the widest gaps."}, "notes": ["Charges from +1 to −1 were calculated, in a supercell of 56 atoms whose images lie 10.5 Å apart. There, at one mean-value k-point, away from Γ, VASP relaxed eleven defect structures with PBEsol, and then, with r²SCAN, the best at each charge that the defect held. A relaxation stops, often at its first step in the second functional, once it is predicted to gain under 4 meV more in the first or 8 meV in the second, and that gain is counted. One that runs out of steps may have up to 50 meV left. The size correction (after Kumagai and Oba) uses a static permittivity of 9.2 to 10.9 by axis. Of two sites it is on the one that is lowest at a charge of −1, by 0.27 eV in PBEsol. Its other charges were started only there, and on another site its levels may differ.", "Only the nearest neighbours are listed, so longer bonds may be left out.", "The remaining notes are on the crystal's structure and ground state.", "The gap in r²SCAN is typically 20 to 30% too narrow, by our tests."], "caution": "Some of these results are doubtful; see the notes after them.", "structure": {"cell": {"a": 3.968, "c": 11.684}, "sites": [["Sr", "1a", 0, 0, 0], ["Sr", "1b", "1/3", "2/3", 0.4887], ["Zn", "1c", "2/3", "1/3", 0.2643], ["Zn", "1c", "2/3", "1/3", 0.7754], ["O", "1c", "2/3", "1/3", 0.4257], ["O", "1c", "2/3", "1/3", 0.9369], ["Se", "1a", 0, 0, 0.6931], ["S", "1b", "1/3", "2/3", 0.1945]], "relaxed_in": "r²SCAN", "starting_structure": "a calculated one from the Open Quantum Materials Database"}, "values": {"host_band_gap_eV": 3.1, "stable_charges": [0, -1], "further_charges_may_be_stable": true, "transition_levels": [{"charges": "0/-1", "above_valence_band_eV": null, "below_conduction_band_eV": null}]}, "ground_state": {"method": "r²SCAN", "program": "our DFT code", "energy_above_hull_meV_per_atom": 3, "magnetic_order": "none"}, "notes_on_the_results": {"notes": ["VASP then ran HSE06 on two of the defect's structures and on the perfect cell, with the atoms held. Those are the states that were stable in r²SCAN or might become so, and the hybrid hasn't tested any other charge. The valence-band top is the perfect cell's highest level, moved by r²SCAN's step from its k-point to the true top, and the gap of 3.1 eV is HSE06's by our DFT code.", "As the Fermi level rises through the gap, the defect's charge goes from 0 to −1. (0/−1) isn't settled: at a charge of 0, the study in r²SCAN, with self-interaction taken out, traps its hole, and the hybrid binds it less than that study does, and by under 0.6 eV if at all, on a structure from that study. It isn't known whether the defect can turn positive.", "Counting from the valence-band top, the study from r²SCAN's energies, in the same gap, has (0/−1) at 0.40 eV. That study's energy at a charge of 0 isn't plain r²SCAN's, whose self-interaction tends to spread a carrier. The trapped hole's energy is taken from its orbital, as calculated in the same structure without that carrier.", "At a charge of −1, it has 1 O at 1.83 Å and 3 S at 2.57 Å, where Zn had 1 O at 1.89 Å and 3 S at 2.43 Å.", "With self-interaction taken out, the study in r²SCAN traps a hole 0.40 eV from the valence-band top, at a charge of 0. Methods can differ by half an eV or more on such a carrier, even on one structure.", "These further numbers aren't settled. A state at a charge of 0 isn't counted, since a carrier is bound less than in r²SCAN with its self-interaction taken out. If it is counted, then by HSE06's own states, at 0 and −1, (0/−1) lies 0.14 eV inside the valence band.", "No starting structure put a second hole into the first one's distortion, so a state with two may lie lower than any here, which would deepen its level or add one.", "HSE06 often makes so wide a gap too narrow, by a few tenths of an eV or, in the widest, by over 2 eV, so levels may lie further from one edge or both than is given, and one just inside the true gap may be missed."]}, "run_times": {"this_property": ["Our DFT code, r²SCAN single point (8 atoms, 72 k-points): 7 s on 4 vCPUs (AMD EPYC).", "Our DFT code, HSE06 single point (8 atoms, 72 k-points): 36 s on 16 vCPUs (AMD EPYC).", "Our DFT code, r²SCAN single point with band energies (8 atoms, 144 k-points, bands at 4 k-points): 7 s on 4 vCPUs (AMD EPYC).", "Our DFT code, r²SCAN DFPT Γ-point phonons, permittivity and Born charges with their ground state (8 atoms, 144 k-points, further k-points of its own for the field's response): 40 s on 16 vCPUs (AMD EPYC).", "pydefect, finite-size charge corrections, 17 runs: 2 to 3 s each on 4 vCPUs, summing to 38 s.", "Its runs, timed or not, include those on the perfect crystal, and the semilocal search for the defect's structures."]}}